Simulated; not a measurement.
{"formula": "BaCu2Ge2O7", "space_group": "Pnma", "property": "surface energy and band edges", "of": {"face": "(1 0 0)", "termination": "O, with BaGe2 at 0.81 Å, 2 O at 1.28 Å and 4 O at 2.01 Å beneath it as cut"}, "method": {"name": "r²SCAN on a slab, with HSE06 for the band edges that are marked so", "program": "dft", "known_error": "Magnets with a gap are untested, and on ten faces of other crystals ionisation energies were on average 0.8 eV too low in r²SCAN and 0.4 eV off in HSE06, and up to 1.7 and 1.1 too low."}, "notes": ["The slab was started in the crystal's magnetic order, and no other was tried at the face.", "The band edges are the crystal's own, and leave out the face's states in the gap.", "The moments are sizes, for each element's outermost atoms, however deep those lie. Each is within a sphere whose radius is about 0.4 of its atom's shortest bond, so a change in that bond at the face changes the value by that alone.", "The cut isn't flat, but goes round some atoms.", "The cut breaks 6.4 Ba–O (2.69 to 2.89 Å) and 4.2 Ge–O (1.77 Å) bonds per nm², for the two new faces together.", "The slab's atoms weren't shaken in DFT, so any distortion that orders the orbitals at the face may have been missed. In our tests with a U on six faces whose ions have a choice of orbitals, shaking lowered two surface energies, by 12 and 23%.", "The slab is bare and stoichiometric. A learned potential (PET-OMat) chose its cut and starting positions, from which r²SCAN relaxed it, with its middle held. A reconstruction may have been missed.", "The remaining notes are on the crystal's structure and ground state.", "r²SCAN can choose the wrong magnetic order, or give one to a crystal that really has none."], "caution": "Some of these results are doubtful; see the notes after them.", "values": {"surface_energy_J_per_m2": 0.86, "ionisation_energy_eV": 5.13, "electron_affinity_eV": 3.43, "ionisation_energy_hse06_eV": 6.3, "electron_affinity_hse06_eV": 2.19, "gap_at_face_eV": 1.56, "empty_surface_states_below_conduction_bottom_eV": 0.14, "tensile_surface_stress_averaged_over_directions_N_per_m": 0.9, "outer_atoms_move_out_from_slab_middle_A": {"O": -0.18}, "moment_within_spheres_of_topmost_atoms_μB": {"Cu": 0.61}, "their_moment_within_spheres_in_the_crystal_μB": {"Cu": 0.63}}, "structure": {"cell": {"a": 7.059, "b": 13.359, "c": 7.07}, "sites": [["Ba", "4c", 0.0198, 0.25, 0.0494], ["Cu", "8d", 0.2178, 0.5047, 0.7946], ["Ge", "8d", 0.0093, 0.1301, 0.5252], ["O", "4c", 0.3978, 0.25, 0.9984], ["O", "8d", 0.0791, 0.1164, 0.7596], ["O", "8d", 0.1779, 0.5469, 0.533], ["O", "8d", 0.1872, 0.1348, 0.3528]], "relaxed_in": "r²SCAN", "starting_structure": "a measured one from the Crystallography Open Database", "slab": {"atoms": 144, "thickness_A": 21.2, "surface_cell": {"a": 7.07, "b": 13.36, "gamma": 90.0}}}, "ground_state": {"method": "r²SCAN", "program": "dft", "energy_above_hull_meV_per_atom": 1, "magnetic_order": "antiferromagnetic"}, "notes_on_the_results": {"notes": ["Relaxing forms new Ge–O bonds of 1.82 Å in place of severed ones.", "The surface stress isn't converged with thickness: a thinner slab gives 0.7 N/m.", "The remaining notes are on the crystal's structure and ground state.", "Without a U, the gap in r²SCAN of a compound with moments on an open d shell can be several times too narrow."]}, "run_times": {"this_property": ["The learned potential PET-OMat, first guess at the structure, which DFT may not use (48 atoms): 8 s on 4 vCPUs (AMD EPYC).", "The learned potential PET-OMat, screening and relaxations of candidate slabs, 4 runs: from 2.4 min (at most 96 atoms, 1 face) to 11 min (at most 200 atoms, 7 faces) on 16 vCPUs (AMD EPYC), summing to 21 min.", "r²SCAN relaxation in a fixed cell, 6 runs (6 k-points, spin-polarised, cell with vacuum): from 2.3 min (96 atoms, 7 steps) to 6.9 min (144 atoms, 6 steps) on 16 vCPUs, summing to 22 min.", "r²SCAN single point, 12 runs (spin-polarised): from 22 s (48 atoms, 24 k-points) to 4.0 min (144 atoms, 6 k-points, cell with vacuum) on 16 vCPUs, summing to 17 min.", "r²SCAN single point with band energies, 4 runs (spin-polarised): from 27 s (48 atoms, 18 k-points, bands at 1 k-point) to 9.2 min (144 atoms, 6 k-points, bands at 14 k-points, cell with vacuum) on 16 vCPUs (Intel Xeon), summing to 27 min.", "HSE06 single point with band energies (48 atoms, 8 k-points, bands at 3 k-points, spin-polarised): 56 s on 32 vCPUs (Intel Xeon).", "HSE06 single point, 3 runs (96 atoms, 2 k-points, spin-polarised, cell with vacuum): 3.2 to 5.7 min each on 16 vCPUs, summing to 12 min.", "Together these used 27 vCPU-hours.", "These runs were for 3 cuts of its faces together."]}}